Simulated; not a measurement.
{"formula": "FeS", "space_group": "P-62c", "property": "altermagnetism and spin splitting", "method": {"name": "r²SCAN", "program": "dft", "known_error": "Its classing of a given order agreed with a second analysis for all 137 antiferromagnets in our tests, and r²SCAN overstated the largest splitting by 40% in the one metal that we set against photoemission (Yang et al., arXiv:2405.12575)."}, "notes": ["The remaining notes are on the crystal's structure and ground state.", "A real form can lie above another if it is made at high pressure or temperature. DFT can also misrank two forms, as r²SCAN puts rutile above anatase, and hcp Co above bcc.", "r²SCAN's large moments can open a gap in a chalcogenide or pnictide of Fe, Co or Ni that is really a metal, as FeSe is, though a real gap may also be over twice as wide.", "r²SCAN can choose the wrong magnetic order, or give one to a crystal that really has none."], "caution": "The crystal's structure or ground state is in some doubt; see the notes after the results.", "structure": {"cell": {"a": 5.944, "c": 11.819}, "sites": [["Fe", "12i", 0.0733, 0.3978, 0.1219], ["S", "2a", 0, 0, 0], ["S", "4f", "1/3", "2/3", 0.5251], ["S", "6h", 0.3346, 0.3347, 0.25]], "relaxed_in": "r²SCAN", "starting_structure": "a measured one from the Crystallography Open Database"}, "values": {"is_altermagnet": true, "largest_spin_moment_within_a_sphere_μB": 3.18, "wave_type": "g", "mean_splitting_in_the_top_1_eV_of_filled_states_eV": 0.03, "mean_splitting_in_the_bottom_1_eV_of_empty_states_eV": 0.011, "largest_splitting_in_those_filled_states_eV": 0.274, "is_clearly_below_other_sorts_of_order": true, "best_other_order_less_best_altermagnet_meV_per_magnetic_atom": 58}, "measured": ["Measured: ordered moment 3.21 μB (for Fe)."], "ground_state": {"method": "r²SCAN", "program": "dft", "energy_above_hull_meV_per_atom": 41, "magnetic_order": "antiferromagnetic"}, "notes_on_the_results": {"notes": ["In the calculated order, spins are parallel out to 2.72 Å, and opposed in all of the Fe–Fe pairs at 2.98 Å and in all at 3.03 Å. The real crystal's pattern can be another.", "It is an altermagnet, of g-wave type. No translation or inversion takes one spin's atoms to the other's, but a sixfold rotoinversion does. So the two spins' bands are split, with a sign that changes across four surfaces through Γ. Of the orders that were searched, the best that isn't an altermagnet lies 287 meV per Fe higher. That compares the best order of each sort on the structure and k-points of the search's rougher runs, and so leaves out what each gains by relaxing. An order that alternates from cell to cell is no altermagnet. For each of the 3 distinct ways to double the cell, the one that is most like this order was also run, with no atom moved from this order's own relaxed structure. The lowest of those, which alternates across the (100) planes, lies 58 meV per Fe higher. The energy that is given for the best other order counts the lowest of the doubled cells too.", "The splittings leave out spin–orbit coupling, and are between each band and the same band of the other spin at its k-point. A mean splitting is over a mesh of 251 k-points that is skewed to keep off the planes where symmetry allows no splitting. The largest splitting found in the top 1 eV of the filled states is 0.27 eV, between −1.27 and −0.99 eV from the valence top, at a point near k = (0.2, 0.14, 0.35). Bands are paired in order of energy, which understates a splitting where they cross. Here k is in the reciprocal axes of the conventional cell.", "The remaining notes are on the crystal's structure and ground state.", "The crystal lies 41 meV per atom above another structure of this formula, a measured one (COD 4124261) in space group P4/nmm."]}, "run_times": {"this_property": ["r²SCAN single point with band energies (24 atoms, 196 k-points, bands at 125 k-points, spin-polarised): 95 s on 16 vCPUs (AMD EPYC).", "r²SCAN single point, 4 runs (spin-polarised): from 21 s (24 atoms, 144 k-points) to 4.1 min (48 atoms, 72 k-points) on 16 vCPUs, summing to 5.7 min.", "Together these used 1.9 vCPU-hours."]}}